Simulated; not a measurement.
{"material": "amorphous PrScO₃ on GaN", "family": "amorphous insulators on GaN and silicon carbide", "design": {"channel": "GaN", "host": "Sc", "guest": "Pr", "share": 0.5, "nitrogen": 0}, "what": "band alignment of amorphous PrScO₃ on GaN(0001)", "method": "The line-up is the mean of 10 stacks in r²SCAN, and the insulator's edges are the median of 6 vibrating cells in dielectric-dependent PBE0. All were quenched with the learned potential PET-MAD. The channel's edges are HSE06's, with spin–orbit coupling. The code is our DFT code, but for the channel's lattice and spin–orbit shift and the permittivity, which are VASP's. The interfaces are abrupt, with no interlayer. A stack has a gap if r²SCAN gives it over 0.3 eV at its one k-point. The others are averaged in, and the barriers are unsound if they are the majority. The optical permittivity is from r²SCAN in VASP.", "check_against_measurements": {"summary": "Barriers for holes were compared with 18 photoemission values from three groups, mostly of simple oxides on GaN. A change of insulator within one group's values was 0.63 eV off, against 1.03 eV for predicting no change, but among the metal oxides alone it was hardly better than predicting no change. Barriers for electrons failed the same check (1.6 eV off, no better than no change), and oxynitrides, the interface's own dipole and the other properties are unchecked.", "properties": {"barrier for holes": {"bar": "missed, with an error in a change of 0.63 eV, where 0.5 was allowed and predicting no change gives 1.03", "least_change_taken_as_resolved": "0.65 eV"}}, "failed": {"barrier for electrons": "an error in a change of 1.63 eV, against a bar of 0.50 and 1.60 for predicting no change"}}, "known_limit": "Against 12 measured cases on GaN and SiC, ten of this method's conduction edges were within about 0.8 eV, as often high as low. MgO's was about 3 eV too low, and that of an oxide of Al and Ti 1.5 eV too high. So a change in the barrier for electrons between insulators was no better than predicting none. Where our DFT code holds a lanthanide's 4f shell in the core, it uses pslibrary's PAW files with an added f projector. That projector was set by agreement with VASP, so a repeat in VASP isn't wholly independent.", "caveats": ["The learned potential treated Pr as La. DFT has Pr with its 4f shell in the core, so the edges leave out any 4f levels.", "By our own rule, a cell is partly crystallised if its cations' strongest Bragg peak is over half a perfect crystal's. Glassy ones have 0.15 to 0.4 of it, and some lie between.", "The hybrid's gaps of these glasses can miss those of real films by about 2 eV either way. Silica's is 9.9 eV against a measured 8.9 (Afanas'ev and Stesmans, 2000), and MgO's barriers on GaN are 2.3 eV for holes and 0.1 for electrons, against a measured 1.2 and 2.8 (Supardan and colleagues, 2019)."], "percent_of_stacks_with_a_gap": 100.0, "channel_gap_ev": 3.154, "values": {"electron_barrier_ev": 1.521, "hole_barrier_ev": 0.665, "insulator_gap_ev": 5.34, "density_g_cm3": 5.162, "optical_permittivity": 4.1}, "standard_errors_of_sampling": {"electron_barrier_ev": 0.152, "hole_barrier_ev": 0.087, "insulator_gap_ev": 0.107, "density_g_cm3": 0.013, "optical_permittivity": 0.013}, "partly_crystallised_but_counted_with_the_rest": {"stacks": "0 of 10", "cells_of_the_glass": "0 of 6"}, "definitions": "The barrier for holes is the channel's valence edge less the insulator's, and that for electrons is the insulator's conduction edge less the channel's. By our own rule, the glass's valence edge passes over one filled level for every 20 anions, which in oxides usually puts it 0.2 to 0.7 eV under the highest, and with nitrogen can put it further. Its conduction edge passes over up to as many empty levels that are spread over fewer than ten atoms.", "run_times": ["r²SCAN and HSE06 on the channel's crystal in our DFT code (4 atoms): 11 s on 16 vCPUs (Intel Xeon).", "melt, quench and vibrations of the glass with PET-MAD, 6 runs (100 atoms): 1,137 to 1,873 s each on 4 vCPUs (AMD EPYC).", "r²SCAN relaxation of the glass in our DFT code, 6 runs (100 atoms): 217 to 840 s each on 16 vCPUs (Intel Xeon).", "levels of the glass in our DFT code, once with HSE06 and twice with dielectric-dependent PBE0, 6 runs (100 atoms): 319 to 1,586 s each on 16 vCPUs (Intel Xeon).", "melt and quench of the insulator on the channel with PET-MAD, 10 runs (282 atoms): 1,145 to 1,337 s each on 16 vCPUs (AMD EPYC).", "r²SCAN relaxation of the stack in our DFT code, 10 runs (372 atoms): 489 to 1,233 s each on 16 vCPUs (Intel Xeon)."]}